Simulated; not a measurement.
{"formula": "SnO", "space_group": "Pmn2_1", "property": "point defect", "of": {"defect": "C on O's site"}, "method": {"name": "DD-RSH-CAM supercell at one k-point, with the atoms held where r²SCAN+rVV10 left them after a search in PBEsol, and corrected for its size", "program": "VASP 6.6.1, with our DFT code for the band gap and the permittivities, and pydefect 0.10.1 for the correction", "known_error": "Four deep acceptors' levels were 0.4 to 1.2 eV deeper than measured."}, "notes": ["Charges from +4 to −2 were calculated, in a supercell of 48 atoms whose images lie 9.9 Å apart. There, at one mean-value k-point, away from Γ, VASP relaxed 23 defect structures with PBEsol, and then, with r²SCAN+rVV10, the best at each charge that the defect held. A relaxation stops, often at its first step in the second functional, once it is predicted to gain under 4 meV more in the first or 8 meV in the second, and that gain is counted. One that runs out of steps may have up to 50 meV left. The size correction (after Kumagai and Oba) uses a static permittivity of 9.5 to 13.9 by axis.", "The remaining notes are on the crystal's structure and ground state.", "A real form can lie above another if it is made at high pressure or temperature. DFT can also misrank two forms, as r²SCAN puts rutile above anatase, and hcp Co above bcc.", "The gap in r²SCAN+rVV10 is typically 20 to 30% too narrow, by our tests."], "caution": "Some of these results are doubtful; see the notes after them.", "structure": {"cell": {"a": 3.303, "b": 5.757, "c": 4.001}, "sites": [["Sn", "2a", 0, 0.2295, 0], ["O", "2a", 0, 0.8936, 0.2156]], "relaxed_in": "r²SCAN+rVV10", "starting_structure": "a calculated one from the Materials Project"}, "values": {"host_band_gap_eV": 2.41, "stable_charges": [4, 3, 2, 1, -1, -2], "further_charges_may_be_stable": true, "transition_levels": [{"charges": "+4/+3", "above_valence_band_eV": 0.26, "below_conduction_band_eV": 2.15}, {"charges": "+3/+2", "above_valence_band_eV": 0.47, "below_conduction_band_eV": 1.94}, {"charges": "+2/+1", "above_valence_band_eV": 0.74, "below_conduction_band_eV": 1.67}, {"charges": "+1/-1", "above_valence_band_eV": 1.01, "below_conduction_band_eV": 1.4}, {"charges": "-1/-2", "above_valence_band_eV": 1.67, "below_conduction_band_eV": 0.74}]}, "ground_state": {"method": "r²SCAN+rVV10", "program": "our DFT code", "energy_above_hull_meV_per_atom": 130, "magnetic_order": "none"}, "notes_on_the_results": {"notes": ["VASP then ran DD-RSH-CAM on eight of the defect's structures and on the perfect cell, with the atoms held. Those are the states that were stable in r²SCAN or might become so, and the hybrid hasn't tested any other charge. The valence-band top is the perfect cell's highest level, moved by r²SCAN's step from its k-point to the true top, and the gap of 2.4 eV is DD-RSH-CAM's by our DFT code. These values leave out spin–orbit coupling, which narrows the ground state's gap by 0.08 eV. DD-RSH-CAM's share of exact exchange falls from 100% at short range to 16% at long range, which is the inverse of the crystal's electronic permittivity, and is half way between at 0.4 Å.", "As the Fermi level rises through the gap, the defect's charge goes from +4 to +3, then +2, then +1, then −1, then −2. (+4/+3) lies 0.26 eV above the valence-band top and 2.15 eV below the conduction-band bottom. (+3/+2) lies 0.47 eV above the valence-band top and 1.94 eV below the conduction-band bottom. (+2/+1) lies 0.74 eV above the valence-band top and 1.67 eV below the conduction-band bottom. (+1/−1) lies 1.01 eV above the valence-band top and 1.40 eV below the conduction-band bottom. It takes more than one electron at once, but there the charge 0 lies 0.07 eV higher, so near that a negative U isn't shown. (−1/−2) lies 1.67 eV above the valence-band top and 0.74 eV below the conduction-band bottom.", "Counting from the valence-band top, the study from r²SCAN+rVV10's energies, in HSE06's gap of 2.1 eV, has (+3/+2) at 0.23 eV; (+2/+1) at 0.51 eV; (+1/0) at 0.64 eV; (0/−1) at 0.67 eV; (−1/−2) at 1.42 eV. That puts (+3/+2) 1.85 eV, (+2/+1) 1.57 eV, (+1/0) 1.44 eV, (0/−1) 1.41 eV and (−1/−2) 0.66 eV below HSE06's conduction-band bottom.", "At a charge of −2, it has 3 Sn at 2.15 to 2.19 Å, where O had 3 Sn at 2.12 Å, and lies 0.4 Å off the site. At a charge of −1, with one unpaired electron and 48% of the atoms' spin on one C, it has 3 Sn at 2.14 to 2.20 Å, where O had 3 Sn at 2.12 Å, and lies 0.3 Å off the site. At a charge of +1, with one unpaired electron and 67% of the atoms' spin on one C, one O and two Sn, it has 1 O at 1.35 Å and 2 Sn at 2.28 to 2.31 Å, where O had 3 Sn at 2.12 Å (of which 1 Sn is now 2.33 Å away), and lies 1.1 Å off the site, and one Sn atom has moved 1.0 Å off its site. At a charge of +2, it has 1 O at 1.29 Å, where O had 3 Sn at 2.12 Å (of which 3 Sn are now 2.36 to 2.41 Å away), and lies 1.1 Å off the site, and one Sn atom has moved 1.2 Å off its site. At a charge of +3, with one unpaired electron and 72% of the atoms' spin on one C, one O and one Sn, it has 1 O at 1.23 Å, where O had 3 Sn at 2.12 Å (of which 3 Sn are now 2.46 to 2.58 Å away), and lies 1.2 Å off the site, and one Sn atom has moved 1.3 Å off its site.", "At a charge of +4, DD-RSH-CAM leaves a force of 1.9 eV/Å, net of any in the perfect cell, on an atom, so that state might gain up to some tenths of an eV by relaxing.", "At a charge of +4 and +2 at least one starting structure didn't settle, or rearranged the whole cell, and is left out. That near the valence-band top, and at so high a charge, (+4/+3) may not lie in the gap at all, given the error of the correction for the cell's size.", "No charge more positive than +4 was calculated, though it may reach one, so a level may be missing. Only the nearest neighbours are listed, so longer bonds may be left out.", "In r²SCAN another spin lay about as low at a charge of +2. The hybrid wasn't run with that spin, so such a charge may be more stable than it seems here.", "The charge +3 is stable by only 0.10 eV, which is within this method's error, so it may not be stable at all. In our tests on nine oxides of Zn, Cd or main-group metals, DD-RSH-CAM's gap was always wider than the measured one, by 0.7 eV on average. So this gap may be too wide, and levels may lie nearer one edge or both than is given.", "The remaining notes are on the crystal's structure and ground state.", "Another structure of this formula, a measured one (COD 1100021) in space group P4/nmm, lies 91 meV per atom below the crystal."]}, "run_times": {"this_property": ["Our DFT code, r²SCAN DFPT permittivity and Born charges with their ground state (4 atoms, 180 k-points, further k-points of its own for the field's response): 14 s on 4 vCPUs (AMD EPYC).", "Our DFT code, RPA@r²SCAN dielectric matrix at one q-point with its ground state (4 atoms, 8 k-points, 683 empty bands, 150 eV screening cutoff): 20 s on 4 vCPUs (Intel Xeon).", "Our DFT code, DD-RSH-CAM single point (4 atoms, 120 k-points): 15 s on 16 vCPUs (AMD EPYC).", "Our DFT code, DD-RSH-CAM's screened stand-in single point with band energies (4 atoms, 120 k-points, bands at 5 k-points): 33 s on 16 vCPUs (AMD EPYC).", "Our DFT code, r²SCAN single point, 2 runs (4 atoms): 3 s (120 k-points) and 7 s (490 k-points) on 4 vCPUs (Intel Xeon 6975P-C).", "Our DFT code, r²SCAN single point with band energies, 3 runs (4 atoms, 120 k-points): from 3 s (bands at 20 k-points) to 8 s (bands at 151 k-points) on 4 vCPUs, summing to 15 s.", "Our DFT code, HSE06 single point with band energies (4 atoms, 120 k-points, bands at 5 k-points): 32 s on 16 vCPUs (AMD EPYC).", "Our DFT code, r²SCAN single point with band energies (4 atoms, 315 k-points, bands at 4 k-points): 5 s on 4 vCPUs (AMD EPYC).", "Our DFT code, r²SCAN DFPT Γ-point phonons, permittivity and Born charges with their ground state (4 atoms, 180 k-points, further k-points of its own for the field's response): 30 s on 4 vCPUs (Intel Xeon 6975P-C).", "pydefect, finite-size charge corrections, 39 runs: 1 to 5 s each on 4 vCPUs, summing to 1.9 min.", "Its runs, timed or not, include those on the perfect crystal, and the semilocal search for the defect's structures."]}}